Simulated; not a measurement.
{"formula": "Mn7SiO12", "space_group": "I4_1/acd", "property": "magnetic ordering temperature, exchange couplings and magnons", "method": {"name": "r²SCAN+U (U = 1.7 eV on Mn) fit to collinear orders' energies, with a classical Monte Carlo", "program": "The DFT code and UppASD 6.0.2", "known_error": "On oxides and fluorides with a U it was mostly too low, and came within a quarter of the measured ordering temperature for 7 of 9 in our first test but only 1 of 11 in a second, where it gave 0.1 to 2 times the measured one, and it was far too high for a ferromagnetic iodide."}, "notes": ["The couplings are from the energies of collinear orders, with the relaxed crystal held. 20 runs were made, in cells of up to 80 atoms. The k-meshes have 27 points.", "The Curie–Weiss temperature is much rougher than an ordering temperature, and can have the wrong sign where couplings compete.", "A coupling's neighbours are the number of such pairs that an atom of its first site has, on average.", "With a U the couplings and magnons may still be too strong. Classical spins order too low, which can hide that in the temperature.", "An element's sites are numbered as they come in the structure.", "The remaining notes are on the crystal's structure and ground state.", "In our tests on oxides of divalent Mn or Ni, the gap in r²SCAN with a U was mostly too narrow, by up to 1.8 eV.", "r²SCAN+U can choose the wrong magnetic order, or give one to a crystal that really has none."], "values": {"curie_temperature_K": 225, "mean_field_temperature_K": 317, "curie_weiss_temperature_K": 302, "model_keeps_the_order": true, "magnon_bandwidth_meV": 71, "spin_wave_stiffness_meV_Å2": 66, "exchange_stiffness_pJ_per_m": 3.6, "mean_spins_with_what_they_induce_μB": {"Mn1": 5.0, "Mn2": 4.0, "Mn3": 4.0, "Mn4": 4.0}, "chief_couplings": [{"pair": "Mn1–Mn4", "distance_Å": 3.11, "neighbours": 2, "J_meV": 8.8}, {"pair": "Mn2–Mn3", "distance_Å": 3.13, "neighbours": 2, "J_meV": 13.3}, {"pair": "Mn2–Mn3", "distance_Å": 3.59, "neighbours": 2, "J_meV": -0.7}, {"pair": "Mn2–Mn4", "distance_Å": 3.22, "neighbours": 2, "J_meV": 5.3}, {"pair": "Mn2–Mn4", "distance_Å": 3.46, "neighbours": 2, "J_meV": 11.0}, {"pair": "Mn3–Mn4", "distance_Å": 3.22, "neighbours": 2, "J_meV": 13.4}, {"pair": "Mn3–Mn4", "distance_Å": 3.45, "neighbours": 2, "J_meV": 9.9}, {"pair": "Mn1–Mn2", "distance_Å": 3.33, "neighbours": 4, "J_meV": 1.0}, {"pair": "Mn1–Mn3", "distance_Å": 3.35, "neighbours": 4, "J_meV": 12.2}, {"pair": "Mn4–Mn4", "distance_Å": 4.7, "neighbours": 2, "J_meV": 1.0}, {"pair": "Mn4–Mn4", "distance_Å": 4.75, "neighbours": 4, "J_meV": -0.8}, {"pair": "Mn2–Mn2", "distance_Å": 4.73, "neighbours": 2, "J_meV": -1.5}, {"pair": "Mn3–Mn3", "distance_Å": 4.73, "neighbours": 2, "J_meV": 1.3}]}, "structure": {"origin_choice": 2, "cell": {"a": 9.469, "c": 18.76}, "sites": [["Mn", "8b", 0, 0.25, 0.125], ["Mn", "16c", 0, 0, 0], ["Mn", "16e", 0.0344, 0, 0.25], ["Mn", "16f", 0.2326, 0.4826, 0.125], ["Si", "8a", 0, 0.25, 0.375], ["O", "32g", 0.0791, 0.1351, 0.9249], ["O", "32g", 0.1049, 0.1022, 0.6953], ["O", "32g", 0.144, 0.0738, 0.057]], "relaxed_in": "r²SCAN+U (U = 1.7 eV on Mn)", "starting_structure": "a measured one from the Crystallography Open Database"}, "ground_state": {"method": "r²SCAN+U", "program": "dft", "energy_above_hull_meV_per_atom": 0, "magnetic_order": "ferromagnetic"}, "notes_on_the_results": {"notes": ["They are fitted to E = −Σ J e·e over pairs of unit vectors, so a positive J favours parallel spins. There are 16 couplings, out to 4.7 Å, which take in those of longer bonds. Of the couplings, 3 are too small to tell from none, and taken as none. The fit misses the energies by 0.45 meV per spin, where those energies span 60 meV per spin.", "All of one atom's couplings add up to: Mn1 +70.6, Mn2 +56.8, Mn3 +98.9, Mn4 +87.0 meV.", "In the model this order is stable against every small turn, so no spiral, canting or other order lies lower.", "The magnons are from linear spin-wave theory without anisotropy. Their stiffness is the geometric mean of three principal values that run from 59 to 83 meV Å².", "With the same couplings, quantum spins that all had one S would have mean-field and Curie–Weiss temperatures (S + 1)/S times as large as these classical ones. But the model's moments differ in size, and if the real spins do too, no such factor holds."]}, "run_times": {"this_property": ["r²SCAN+U single point, 20 runs (80 atoms, 3×3×3 k-mesh, spin-polarised): 27 to 98 s each on 16 vCPUs (AMD EPYC), summing to 19 min.", "UppASD, classical Heisenberg Monte Carlo temperature scan with the model's ground state and spin waves (28 spins and 176 couplings per cell, supercells of some thousands of spins): 15 s on 16 vCPUs (Intel Xeon).", "Together these used 5.2 vCPU-hours."]}}